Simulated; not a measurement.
{"formula": "InAlP2", "space_group": "I-42d", "property": "Seebeck coefficient against doping and temperature", "of": {"carriers": "holes"}, "method": {"name": "Boltzmann equation at a constant relaxation time, on HSE06's bands with spin–orbit coupling, as our own script fitted them to its levels and r²SCAN's", "program": "The DFT code and BoltzTraP2 26.3.1"}, "notes": ["BoltzTraP2 interpolated the bands from 256 k-points that symmetry leaves distinct, and misses further points near the edges by about 1 meV.", "Each mass is that of one parabolic band with as many holes and the same conductivity or Seebeck coefficient.", "The values without an axis are for grains of all orientations side by side.", "While one sign of carrier conducts, the coefficient depends on how the relaxation time changes with energy, and not on its length. The second set of values has scattering in proportion to the density of states, which in doped crystals missed measurements by more, nearly always falling short, and sometimes had the wrong sign.", "Doping only moves the Fermi level in the static crystal's bands, which is crude at 10²¹ per cm³. Phonon drag and polarons are left out, and whether the crystal can be so doped or so heated isn't calculated.", "The remaining notes are on the crystal's structure and ground state.", "The gap in r²SCAN is typically 20 to 30% too narrow, by our tests."], "caution": "Some of these results are doubtful; see the notes after them.", "values": {"net_doping_per_cm3": [1e+18, 1e+19, 1e+20, 1e+21], "seebeck_coefficient_microvolt_per_K": {"300 K": [540, 346, 176, 58], "600 K": [658, 460, 269, 106], "900 K": [716, 518, 322, 144]}, "seebeck_coefficient_with_scattering_by_density_of_states_microvolt_per_K": {"300 K": [425, 240, 106, 37], "600 K": [569, 373, 196, 70], "900 K": [642, 445, 255, 98]}, "seebeck_coefficient_by_axis_microvolt_per_K": {"a": {"300 K": [541, 347, 177, 59], "600 K": [659, 462, 271, 108], "900 K": [718, 520, 324, 144]}, "c": {"300 K": [539, 346, 175, 56], "600 K": [654, 457, 266, 104], "900 K": [713, 515, 319, 142]}}, "conductivity_over_relaxation_time_1e18_per_ohm_m_s": {"300 K": [0.044, 0.43, 4.3, 44], "600 K": [0.043, 0.43, 4.3, 43], "900 K": [0.043, 0.43, 4.3, 42]}, "conductivity_over_relaxation_time_by_axis_1e18_per_ohm_m_s": {"a": {"300 K": [0.042, 0.42, 4.1, 44], "600 K": [0.042, 0.42, 4.2, 43], "900 K": [0.042, 0.42, 4.2, 42]}, "c": {"300 K": [0.046, 0.46, 4.5, 44], "600 K": [0.045, 0.45, 4.5, 44], "900 K": [0.044, 0.44, 4.4, 43]}}, "fermi_level_below_the_valence_band_top_eV": {"300 K": [-0.08, -0.02, 0.06, 0.23], "600 K": [-0.24, -0.12, 0.01, 0.21], "900 K": [-0.42, -0.24, -0.05, 0.19]}, "conductivity_mass_in_electron_masses": {"300 K": [0.65, 0.65, 0.66, 0.64], "600 K": [0.65, 0.65, 0.65, 0.65], "900 K": [0.66, 0.66, 0.66, 0.67]}, "seebeck_mass_in_electron_masses": {"300 K": [1.4, 1.5, 1.7, 2.0], "600 K": [1.8, 1.8, 1.8, 1.9], "900 K": [1.9, 1.9, 1.9, 1.9]}, "highest_power_factor_over_relaxation_time_1e10_W_per_m_K2_s": {"300 K": 17, "600 K": 50, "900 K": 87}, "doping_at_that_power_factor_per_cm3": {"300 K": 4e+20, "600 K": 7e+20, "900 K": 1e+21}, "seebeck_coefficient_at_that_power_factor_microvolt_per_K": {"300 K": 97, "600 K": 125, "900 K": 144}, "with_a_coefficient_of_at_least_100_microvolt_per_K": {"highest_power_factor_over_relaxation_time_1e10_W_per_m_K2_s": {"300 K": 17}, "doping_at_that_power_factor_per_cm3": {"300 K": 4e+20}, "seebeck_coefficient_at_that_power_factor_microvolt_per_K": {"300 K": 101}}, "gap_of_these_bands_eV": 2.33}, "structure": {"cell": {"a": 5.691, "c": 11.327}, "sites": [["In", "4a", 0, 0, 0], ["Al", "4b", 0, 0, 0.5], ["P", "8d", 0.2773, 0.25, 0.125]], "relaxed_in": "r²SCAN", "starting_structure": "a calculated one from the Alexandria database"}, "ground_state": {"method": "r²SCAN", "program": "dft", "energy_above_hull_meV_per_atom": 0, "magnetic_order": "none"}, "notes_on_the_results": {"notes": ["The bands are r²SCAN's, corrected by a fit to HSE06's own levels at 56 k-points. Near the edges the fit misses a point that is left out of it by about 7 meV, on average.", "The bands have a gap of 2.33 eV, against a gap of 1.98 eV in r²SCAN with spin–orbit coupling.", "Within 0.3 eV of their top, the valence bands have maxima at Γ (one valley), at Γ (one valley, 0.02 eV lower) and at Γ (one valley, 0.11 eV lower).", "The highest power factor is sought among the dopings of 10¹⁷ to 10²¹ per cm³ that give the coefficient the carriers' own sign, and leave the Fermi level within 0.5 eV of the gap. At 900 K it is still rising at one of those limits. At 300 K its coefficient is under 100 μV/K in size, so the carriers' own conduction of heat would leave a poor thermoelectric."], "on_the_method": {"known_error": "In our only tests with gaps over 1 eV in r²SCAN, on three oxides and TiCoSb, whose gaps reach 2.2 eV, it fell short of all 14 measured coefficients, typically by a third."}}, "run_times": {"this_property": ["r²SCAN+SOC single point with band energies, 3 runs (8 atoms, 75 k-points): from 11 s (bands at 27 k-points) to 25 s (bands at 135 k-points) on 16 vCPUs (AMD EPYC), summing to 57 s.", "r²SCAN+SOC single point with band energies, 3 runs (8 atoms, 75 k-points): from 15 s to 16 s (both of those: bands at 8 k-points) on 4 vCPUs (AMD EPYC), summing to 47 s.", "Gaussian-process model of a hybrid's correction to the bands, 3 runs: 2 s each on 4 vCPUs (AMD EPYC), summing to 6 s.", "HSE06+SOC single point with band energies, 2 runs (8 atoms, 32 k-points, light settings): 1.7 min (bands at 20 k-points) and 2.3 min (bands at 28 k-points) on 16 vCPUs (AMD EPYC).", "BoltzTraP2, band interpolation and Boltzmann transport (8 atoms, 22 bands, 256 irreducible k-points): 11 s on 4 vCPUs (AMD EPYC).", "BoltzTraP2, band interpolation and search for valleys (8 atoms, 22 bands, 256 irreducible k-points): 10 s on 4 vCPUs (AMD EPYC).", "Together these used 84 vCPU-minutes."]}}